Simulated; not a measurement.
{"formula": "K4Nb6O17", "space_group": "Pnma", "property": "relaxed structure and ground state", "method": {"name": "r²SCAN", "program": "VASP 6.6.1", "in_general": "The crystal is relaxed with density functional theory in VASP, a plane-wave PAW code, using r²SCAN, a meta-GGA functional, with spin. DFT starts from a learned potential's guess (PET-MAD or PET-OMat) where that lies near the starting structure, and from the starting structure too where the guess goes far. A few collinear magnetic orders are tried wherever a moment survives, and the relaxation keeps the starting symmetry unless such an order lowers it. All this is at 0 K, for perfectly ordered crystals, without zero-point energy, spin–orbit coupling, a Hubbard U or long-range dispersion forces. VASP gives the energies, forces and stresses, and our own optimiser moves the atoms and the cell, with the stress corrected for the finite cutoff."}, "structure": {"cell": {"a": 33.082, "b": 7.831, "c": 6.495}, "sites": [["K", "4c", 0.0191, 0.25, 0.2221], ["K", "4c", 0.084, 0.25, 0.6624], ["K", "4c", 0.2174, 0.25, 0.3468], ["K", "4c", 0.281, 0.25, 0.8457], ["Nb", "4c", 0.405, 0.25, 0.3565], ["Nb", "4c", 0.4514, 0.25, 0.8133], ["Nb", "8d", 0.1258, 0.007, 0.2332], ["Nb", "8d", 0.1748, 0.0025, 0.7899], ["O", "4c", 0.0037, 0.25, 0.6294], ["O", "4c", 0.1199, 0.25, 0.2104], ["O", "4c", 0.1694, 0.25, 0.7717], ["O", "4c", 0.3424, 0.25, 0.2806], ["O", "4c", 0.3806, 0.25, 0.6937], ["O", "4c", 0.4296, 0.25, 0.1048], ["O", "4c", 0.4546, 0.25, 0.5097], ["O", "8d", 0.068, 0.5118, 0.3049], ["O", "8d", 0.1087, 0.5124, 0.9082], ["O", "8d", 0.1488, 0.0032, 0.493], ["O", "8d", 0.1793, 0.5018, 0.0881], ["O", "8d", 0.2255, 0.524, 0.7061]], "relaxed_in": "r²SCAN", "starting_structure": "a measured one from the Crystallography Open Database", "before_relaxation": {"space_group": "Pna2_1", "cell": {"a": 33.21, "b": 6.46, "c": 7.83}, "sites": [["K", "4a", 0.0214, 0.2052, 0], ["K", "4a", 0.0819, 0.6661, 0.0043], ["K", "4a", 0.2177, 0.3547, 0.0033], ["K", "4a", 0.2209, 0.3489, 0.5058], ["Nb", "4a", 0.0499, 0.3198, 0.4928], ["Nb", "4a", 0.0954, 0.8631, 0.4925], ["Nb", "4a", 0.1252, 0.2442, 0.7553], ["Nb", "4a", 0.1272, 0.2325, 0.2395], ["Nb", "4a", 0.1741, 0.7941, 0.2464], ["Nb", "4a", 0.1741, 0.7983, 0.7542], ["O", "4a", 0.004, 0.6252, 0.9784], ["O", "4a", 0.0426, 0.017, 0.5188], ["O", "4a", 0.0683, 0.29, 0.24], ["O", "4a", 0.068, 0.3289, 0.7314], ["O", "4a", 0.0737, 0.6126, 0.4762], ["O", "4a", 0.1026, 0.9271, 0.2657], ["O", "4a", 0.1099, 0.9082, 0.7353], ["O", "4a", 0.1169, 0.2186, 0.9975], ["O", "4a", 0.1209, 0.1888, 0.4943], ["O", "4a", 0.1445, 0.5024, 0.7411], ["O", "4a", 0.1536, 0.4838, 0.2353], ["O", "4a", 0.1561, 0.777, 0.5152], ["O", "4a", 0.1676, 0.7673, 0.0042], ["O", "4a", 0.1783, 0.0952, 0.7489], ["O", "4a", 0.1902, 0.0843, 0.2451], ["O", "4a", 0.2219, 0.7217, 0.7111], ["O", "4a", 0.2279, 0.7214, 0.268]]}}, "values": {"volume_Å3_per_atom": 15.58, "density_g_per_cm3": 3.89, "formation_energy_eV_per_atom": -2.818, "cohesive_energy_eV_per_atom": 6.13, "band_gap_eV": 3.3, "least_direct_gap_eV": 3.3, "magnetic_order": "none"}, "measured": ["The calculation began from the structure of COD 1001842 (Gasperin and Bihan, Journal of Solid State Chemistry, 1982, doi:10.1016/0022-4596(82)90251-1)."], "notes_on_the_results": {"notes": ["Relaxed K₄Nb₆O₁₇: space group Pnma, 108 atoms in the primitive cell, 15.58 Å³ per atom, 3.89 g/cm³", "The crystal began in space group Pna2_1 with 108 atoms in the primitive cell, and ended within 0.03 Å of this higher symmetry.", "Neighbours: K1 has 5 O (4 at 2.61 to 2.69 and 1 at 3.17 Å) [1 more O at 3.33 Å]. K2 has 9 O at 2.67 to 3.17 Å [1 more O at 3.75 Å]. K3 has 9 O at 2.74 to 3.18 Å [1 more O at 3.35 Å]. K4 has 8 O at 2.88 to 3.20 Å [2 more O at 3.44 to 3.48 Å]. Nb1 and Nb3 have 6 O at 1.83 to 2.33 Å [NbO₆ octahedron, uneven bonds, angles 76 to 105°]. Nb2 has 6 O (5 at 1.77 to 2.03 and 1 at 2.47 Å) [NbO₆ octahedron, uneven bonds, angles 71 to 109°]. Nb4 has 6 O at 1.78 to 2.32 Å [NbO₆ octahedron, uneven bonds, angles 73 to 103°]. O1 has 1 Nb at 1.77 Å and 2 K at 2.67 and 2.69 Å. O2 and O6 have 2 Nb at 1.83 to 2.03 Å (165 to 175° apart) and 1 K at 3.17 Å. O3 has 2 Nb at 1.95 Å (167° apart) and 2 K at 2.91 and 3.18 Å. O4 has 3 Nb (2 at 2.06 and 1 at 2.13 Å). O5 has 4 Nb (2 at 2.04, 1 at 2.33 and 1 at 2.47 Å, the nearest two 161° apart). O7 has 2 Nb at 1.92 and 1.97 Å (118° apart) and 1 K at 2.61 Å. O8 has 2 Nb at 1.97 Å (113° apart) and 2 K at 2.67 and 3.14 Å. O9 has 3 Nb (1 at 1.94, 1 at 2.19 and 1 at 2.32 Å) and 1 K at 2.73 Å. O10 has 2 Nb at 1.85 and 2.11 Å (179° apart) and 3 K (1 at 3.09, 1 at 3.13 and 1 at 3.20 Å). O11 has 2 Nb at 1.94 and 2.01 Å (114° apart) and 2 K at 2.88 Å. O12 has 1 Nb at 1.78 Å and 4 K at 2.74 to 3.18 Å. The shortest Nb–Nb distance is 3.29 Å, K–K 3.58 Å and K–Nb 3.65 Å.", "DFT ends in this structure from the starting structure.", "Formation energy: −2.818 eV per atom, from bcc K (space group Im-3m), bcc Nb (space group Im-3m) and O₂ molecules.", "Magnetism: no moments survive from a start with parallel spins.", "Band gap (r²SCAN): 3.30 eV, direct, at Γ. The valence bands are as high at a point near k = (0, 0, 0.2), to within 0.01 eV. Here k is in the reciprocal axes of the conventional cell."]}, "run_times": {"this_calculation": ["The learned potential PET-MAD, first guess at the structure, which DFT may not use (108 atoms): 39 s on 4 vCPUs (AMD EPYC).", "VASP, r²SCAN single point, unfinished (108 atoms, 9 k-points, spin-polarised, light settings): 6.0 h on 16 vCPUs (Intel Xeon).", "VASP, r²SCAN single point (108 atoms, 9 k-points, spin-polarised, light settings): 4.6 h on 16 vCPUs (Intel Xeon).", "The learned potential PET-OMat, finite-difference Hessian to precondition DFT's relaxation, 3 runs (108 atoms): 40 to 67 s each on 4 vCPUs (AMD EPYC), summing to 2.7 min.", "VASP, r²SCAN relaxation, 3 runs (108 atoms): from 3.0 h (9 k-points, 5 steps) to 8.6 h (6 k-points, 15 steps) on 32 vCPUs, summing to 16 h.", "VASP, r²SCAN single point with band energies (108 atoms, 12 k-points, bands at 52 k-points): 7.0 h on 32 vCPUs (AMD EPYC).", "Together these used 910 vCPU-hours."]}}